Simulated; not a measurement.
{"formula": "SrMoN3", "space_group": "P1", "property": "phonon spectrum", "method": {"name": "harmonic phonons by finite displacements in r²SCAN", "program": "The DFT code for the forces and phonopy 4.13 for the interpolation, with our own scripts for the force constants and sums", "known_error": "In our tests of r²SCAN on insulators without moments, the highest optical frequency at Γ, without any longitudinal shift, was typically 1.3% from the measured one (91 crystals) and the entropy at 298 K 1.2% (62), with nine in ten within about 6 and 4%, but one soft polar mode was 30% too low."}, "notes": ["The force constants are from frozen waves at 8 distinct wavevectors, on a superlattice that is at least 7 Å across.", "The LO–TO splitting is from Born charges and ε∞ found by perturbation theory with r²SCAN.", "The optical frequencies at Γ are without the shift of the longitudinal modes.", "The sums over the modes are given whether or not the crystal survives to each temperature, and leave out anharmonicity and thermal expansion.", "An instability between the calculated wavevectors could be missed, as could a weak one to a uniform strain.", "The Debye temperature is that of a Debye spectrum with the same mean frequency, and can lie far from the usual one, which rests on the sound waves.", "The dispersion's lines are in the reciprocal axes of the conventional cell, and run from Γ up to the wave that doubles the primitive cell. A point with * is interpolated, which is least sure for the lowest branches, and can make a real mode imaginary. At ζ = 0 the longitudinal modes have their shift for that direction. On a superlattice under 10 Å across, a low mode with * can be off by half or more, as one was in our test of HfVGe. Here the interpolation may well make the lowest modes too soft.", "Wavevectors q are in the reciprocal axes of the conventional cell."], "caution": "Some of these results are doubtful; see the notes after them.", "values": {"has_imaginary_modes": false, "highest_frequency_cm-1": 1004, "optical_frequencies_at_gamma_cm-1": [77, 96, 108, 125, 144, 147, 175, 190, 209, 268, 279, 320, 333, 346, 380, 393, 412, 450, 471, 486, 555, 597, 698, 774, 912, 916, 976], "highest_longitudinal_frequency_at_gamma_cm-1": 980, "frequencies_at_zone_boundary_cm-1": {"q = (0, 0, 1/2)": [52, 71, 76, 84, 114, 137, 139, 151, 157, 163, 189, 197, 264, 285, 319, 343, 346, 389, 403, 427, 443, 466, 483, 563, 628, 700, 799, 911, 944, 975], "q = (0, 1/2, 1/2)": [57, 91, 98, 108, 112, 119, 129, 147, 154, 171, 175, 223, 255, 297, 320, 339, 365, 383, 399, 411, 416, 475, 503, 558, 600, 700, 798, 901, 968, 977], "q = (0, 1/2, 0)": [74, 76, 84, 90, 104, 127, 135, 149, 164, 165, 192, 202, 252, 288, 322, 358, 364, 384, 397, 411, 433, 463, 492, 555, 624, 698, 836, 904, 938, 975], "q = (1/2, 0, 0)": [85, 100, 116, 130, 147, 153, 163, 177, 178, 198, 205, 224, 253, 295, 326, 337, 346, 381, 400, 412, 435, 459, 478, 563, 609, 754, 821, 883, 946, 1004], "q = (1/2, 1/2, 1/2)": [87, 102, 109, 125, 136, 142, 146, 184, 196, 202, 209, 227, 252, 311, 324, 343, 351, 372, 377, 413, 449, 458, 477, 563, 607, 755, 826, 885, 942, 1004], "q = (1/2, 0, 1/2)": [90, 107, 121, 125, 140, 151, 160, 167, 194, 195, 208, 225, 253, 305, 327, 337, 350, 374, 396, 412, 440, 454, 485, 556, 612, 750, 821, 882, 951, 1002], "q = (1/2, 1/2, 0)": [92, 102, 108, 130, 141, 151, 165, 176, 192, 197, 212, 220, 252, 310, 322, 344, 351, 381, 390, 412, 436, 443, 483, 559, 612, 755, 831, 881, 946, 1003]}, "dispersion_cm-1": {"(ζ, 0, 0)": {"ζ = 0": [0, 0, 0, 77, 96, 115, 125, 144, 151, 175, 190, 209, 269, 279, 323, 340, 346, 380, 393, 418, 451, 483, 504, 561, 599, 774, 778, 912, 917, 979], "ζ = 1/4*": [62, 74, 94, 115, 127, 135, 143, 162, 173, 189, 200, 217, 262, 288, 322, 344, 349, 360, 405, 429, 448, 457, 481, 561, 606, 760, 808, 897, 928, 992], "ζ = 1/2": [85, 100, 116, 130, 147, 153, 163, 177, 178, 198, 205, 224, 253, 295, 326, 337, 346, 381, 400, 412, 435, 459, 478, 563, 609, 754, 821, 883, 946, 1004]}, "(0, ζ, 0)": {"ζ = 0": [0, 0, 0, 78, 96, 108, 125, 147, 155, 176, 195, 210, 268, 293, 320, 335, 351, 387, 399, 432, 451, 471, 490, 556, 618, 699, 820, 914, 935, 976], "ζ = 1/4*": [36, 49, 81, 94, 97, 110, 127, 141, 161, 174, 189, 212, 264, 288, 321, 344, 354, 386, 401, 427, 438, 467, 492, 555, 621, 699, 828, 909, 937, 975], "ζ = 1/2": [74, 76, 84, 90, 104, 127, 135, 149, 164, 165, 192, 202, 252, 288, 322, 358, 364, 384, 397, 411, 433, 463, 492, 555, 624, 698, 836, 904, 938, 975]}, "(0, 0, ζ)": {"ζ = 0": [0, 0, 0, 77, 97, 109, 125, 144, 147, 181, 191, 212, 269, 290, 320, 337, 354, 384, 400, 439, 451, 472, 493, 559, 617, 702, 796, 916, 940, 976], "ζ = 1/4*": [25, 46, 79, 83, 96, 116, 131, 144, 155, 174, 184, 213, 266, 285, 320, 340, 350, 385, 402, 437, 442, 470, 488, 561, 623, 701, 798, 913, 943, 975], "ζ = 1/2": [52, 71, 76, 84, 114, 137, 139, 151, 157, 163, 189, 197, 264, 285, 319, 343, 346, 389, 403, 427, 443, 466, 483, 563, 628, 700, 799, 911, 944, 975]}}, "density_of_states": {"bin_width_cm-1": 100, "percent_of_modes": [8, 27, 11, 16, 15, 4, 3, 4, 5, 7, 1]}, "mean_frequency_cm-1": 380, "mean_frequency_by_element_cm-1": {"Sr": 132, "Mo": 266, "N": 501}, "debye_temperature_of_the_mean_frequency_K": 729, "widest_gap_cm-1": 69, "branch_groups": [{"branches": 12, "range_cm-1": [0, 235], "kinetic_energy_percent": {"Sr": 49, "Mo": 33, "N": 19}}, {"branches": 1, "range_cm-1": [243, 272], "kinetic_energy_percent": {"N": 68, "Mo": 28}}, {"branches": 10, "range_cm-1": [279, 512], "kinetic_energy_percent": {"N": 87, "Mo": 12}}, {"branches": 1, "range_cm-1": [554, 572], "kinetic_energy_percent": {"N": 86, "Mo": 14}}, {"branches": 1, "range_cm-1": [597, 629], "kinetic_energy_percent": {"N": 97}}, {"branches": 2, "range_cm-1": [698, 836], "kinetic_energy_percent": {"N": 87, "Mo": 13}}, {"branches": 3, "range_cm-1": [880, 1004], "kinetic_energy_percent": {"N": 94}}], "zero_point_energy_meV_per_atom": 70.7, "vibrational_free_energy_meV_per_atom": {"50 K": 70, "100 K": 69, "200 K": 59, "298 K": 41, "600 K": -47, "1000 K": -219}, "vibrational_entropy_J_per_K_mol_atoms": {"50 K": 1.5, "100 K": 5.5, "200 K": 13.6, "298 K": 20.3, "600 K": 35.0, "1000 K": 47.0}, "isochoric_heat_capacity_J_per_K_mol_atoms": {"50 K": 3.4, "100 K": 8.5, "200 K": 15.0, "298 K": 18.6, "600 K": 22.7, "1000 K": 24.1}, "isochoric_specific_heat_at_298_K_J_per_g_K": 0.411, "mean_on_site_force_constant_N_per_m": {"Sr": 104, "Mo": 622, "N": 260}, "rms_displacement_along_one_axis_at_298_K_Å": null, "rms_displacement_along_one_axis_at_0_K_Å": null, "rms_displacement_by_axis_at_298_K_Å": null}, "structure": {"cell": {"a": 3.665, "b": 6.319, "c": 6.616, "alpha": 109.94, "beta": 96.42, "gamma": 90.7}, "sites": [["Sr", "1a", 0, 0, 0], ["Sr", "1a", 0.0637, 0.5366, 0.4672], ["Mo", "1a", 0.4763, 0.5125, 0.984], ["Mo", "1a", 0.5392, 0.037, 0.4802], ["N", "1a", 0.0642, 0.1056, 0.4229], ["N", "1a", 0.5127, 0.337, 0.1422], ["N", "1a", 0.5221, 0.8096, 0.1673], ["N", "1a", 0.5531, 0.8701, 0.6455], ["N", "1a", 0.6517, 0.3822, 0.6819], ["N", "1a", 0.9462, 0.4907, 0.8427]], "relaxed_in": "r²SCAN", "starting_structure": "a calculated one from the Alexandria database"}, "ground_state": {"method": "r²SCAN", "program": "dft", "energy_above_hull_meV_per_atom": 54, "magnetic_order": "none"}, "notes_on_the_results": {"notes": ["No mode is imaginary at the wavevectors that were calculated. Between them the interpolation dips to 22i cm⁻¹ in a few modes, which is probably its own error. Calculated directly at q = (1/6, 1/6, −1/6), where it gave 15i, the lowest mode is 47 cm⁻¹.", "The zone's boundary is listed only where a wave doubles the cell. The softest mode there has 56% of its kinetic energy on Sr, 29% on Mo and 16% on N. Sr moves furthest.", "The displacements are unsettled and may be far off, and the sums at 50 to 200 K are less sure than the rest, since they rest on the longest waves, which the interpolation makes too soft.", "The remaining notes are on the crystal's structure and ground state.", "Learned potentials relaxed some other structures of this formula and put them higher, and DFT didn't calculate them, so one may still be lower.", "At its size, the gap in r²SCAN is typically 20 to 40% too narrow, by our tests, and can be under half the real one."]}, "run_times": {"this_property": ["r²SCAN single point, 311 runs: from 9 s (10 atoms, 432 k-points) to 4.2 min (60 atoms, 72 k-points) on 16 vCPUs, summing to 4.0 h.", "r²SCAN DFPT permittivity and Born charges with their ground state (10 atoms, 180 k-points, further k-points of its own for the field's response): 22 s on 16 vCPUs (AMD EPYC).", "phonopy, phonon spectrum and thermal properties from given force constants (10 atoms): 5 s on 4 vCPUs (AMD EPYC).", "phonopy, phonon density of states from given force constants (10 atoms): 3 s on 4 vCPUs (AMD EPYC).", "phonopy, phonon dispersion from given force constants (10 atoms): 2 s on 4 vCPUs (AMD EPYC).", "Together these used 64 vCPU-hours."]}}